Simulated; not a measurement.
{"formula": "Y3IrC4", "space_group": "C2/m", "property": "Mössbauer parameters", "of": {"nucleus": "193Ir"}, "method": {"name": "r²SCAN", "program": "dft", "known_error": "These runs use's own PAW data, which differ from the ground state's."}, "notes": ["Spin–orbit coupling is left out, which can move the gradients at and beside Ir. In our tests it moved some heavy elements' by next to nothing, and Bi's in Bi₂Se₃ by over half."], "caution": "The crystal's structure or ground state is in some doubt; see the notes after the results.", "values": {"sites": {"Ir": {"isomer_shift_mm_per_s": 1.82, "quadrupole_splitting_mm_per_s": -7.65, "Vzz_1e21_V_per_m2": -49.2, "asymmetry": 0.23, "Vzz_axis": "towards a neighbouring C"}}}, "structure": {"cell": {"a": 16.352, "b": 3.619, "c": 4.246, "beta": 100.47}, "sites": [["Y", "2a", 0, 0, 0], ["Y", "4i", 0.1772, 0, 0.7034], ["Ir", "2d", 0, 0.5, 0.5], ["C", "4i", 0.3251, 0, 0.7818], ["C", "4i", 0.3978, 0, 0.6777]], "relaxed_in": "r²SCAN", "starting_structure": "a calculated one from the Alexandria database"}, "ground_state": {"method": "r²SCAN", "program": "dft", "energy_above_hull_meV_per_atom": 104, "magnetic_order": "none"}, "notes_on_the_results": {"notes": ["The parameters are for atoms at rest. Velocities are for the γ ray of 73 keV. The splitting has the sign of eQVzz, for the ground level's tabulated quadrupole moment Q of +751 mb (Stone, IAEA, INDC(NDS)-0833, 2021).", "By Löwdin's projections in the DFT code, Ir's d orbitals hold 7.90 electrons, and dxy + dx²−y² − (dxz + dyz)/2 − dz² is +0.64, with z along the axis of Vzz. These counts move charge from anions to cations, so they compare only between sites with like neighbours, and to about 0.03 electron. A positive imbalance makes Vzz more positive, but uneven p orbitals, which aren't counted, often outweigh it.", "The isomer shift is against Ir metal, from the density at the nucleus by a straight line that is fitted to the measured shifts of 7 sites. So few sites make the known error itself unsure, and five of them are complex ions, which we calculated in salts of our own choice.", "The remaining notes are on the crystal's structure and ground state.", "Another structure of this formula, one built by analogy with a form of Sc₃IrC₄, in space group Immm, lies 25 meV per atom below the crystal."]}, "run_times": {"this_property": ["r²SCAN single point with electric field gradients (8 atoms, 3,648 k-points): 3.8 min on 4 vCPUs (Intel Xeon).", "r²SCAN single point with electric field gradients on a coarser k-mesh as a check (8 atoms, 1,600 k-points): 2.0 min on 4 vCPUs (Intel Xeon).", "r²SCAN single point (8 atoms, 720 k-points): 5 s on 16 vCPUs (AMD EPYC).", "Together these used 25 vCPU-minutes."]}}